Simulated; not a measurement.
{"formula": "Ca6PtBi2", "space_group": "P-62m", "property": "electric field gradients and quadrupole couplings", "method": {"name": "r²SCAN+rVV10", "program": "dft", "known_error": "These runs use the DFT code's usual PAW data, as the ground state did."}, "notes": ["Spin–orbit coupling is left out, which can move the gradients at and beside Pt and Bi. In our tests it moved some heavy elements' by next to nothing, and Bi's in Bi₂Se₃ by over half.", "We haven't compared a gradient at Pt with measurement, so the known error doesn't cover it.", "The gradients are those of the magnetic state, whose order, uneven filling of the orbitals or slight distortion can give a site a gradient or an asymmetry that the structure's symmetry forbids. Where it makes a site's atoms differ, the largest is given. An NQR line leaves out the hyperfine field of that order, which would split it."], "caution": "Some of these results are doubtful; see the notes after them.", "values": {"sites": {"Ca1": {"Vzz_1e21_V_per_m2": 0.37, "asymmetry": 0.04, "isotope": "43Ca", "quadrupole_coupling_size_MHz": 0.367, "highest_NQR_line_MHz": 0.079}, "Ca2": {"Vzz_1e21_V_per_m2": 1.77, "asymmetry": 0.2, "isotope": "43Ca", "quadrupole_coupling_size_MHz": 1.74, "highest_NQR_line_MHz": 0.372}, "Pt": {"Vzz_1e21_V_per_m2": 18.1, "asymmetry": 0.0}, "Bi": {"Vzz_1e21_V_per_m2": -3.02, "asymmetry": 0.0, "Vzz_axis": "along c", "isotope": "209Bi", "quadrupole_coupling_size_MHz": 30.8, "highest_NQR_line_MHz": 5.14}}}, "structure": {"cell": {"a": 8.337, "c": 4.509}, "sites": [["Ca", "3f", 0.4003, 0, 0], ["Ca", "3g", 0.7592, 0, 0.5], ["Pt", "1a", 0, 0, 0], ["Bi", "2d", "1/3", "2/3", 0.5]], "relaxed_in": "r²SCAN+rVV10", "starting_structure": "a calculated one from the Alexandria database"}, "ground_state": {"method": "r²SCAN+rVV10", "program": "dft", "energy_above_hull_meV_per_atom": 50, "magnetic_order": "ferromagnetic", "kind_of_order_is_decided_in_this_method": false}, "notes_on_the_results": {"notes": ["The gradients are for atoms at rest. Vzz is the tensor's principal value of largest size. A coupling is the size of eQVzz/h, for the isotope's tabulated quadrupole moment Q (Stone, IAEA, INDC(NDS)-0833, 2021, and for Bi arXiv:2503.19488). A site's number counts its element's sites in the structure's order.", "By Löwdin's projections in the DFT code, Bi's p orbital along the axis of Vzz holds 1.43 electrons, and the two across it 1.41 each on average. These counts move charge from anions to cations, so they compare only between sites with like neighbours, and to about 0.03 electron. In our tests an imbalance of under 0.2 electron followed the gradient poorly.", "The gradient at Pt is what is left of large parts that cancel.", "At Ca1, Ca2 and Pt, a coarser mesh of k-points may change the gradient by up to a quarter, or by 0.04 × 10²¹ V/m² where it is small.", "The remaining notes are on the crystal's structure and ground state.", "The magnetic order is undecided, since a rougher run with opposed spins, which are slight within the atomic spheres, ended near or below parallel spins and wasn't followed up. DFT often gives a metal weak moments that the real one lacks, so this one's may not be real."]}, "run_times": {"this_property": ["r²SCAN+rVV10 single point with electric field gradients (9 atoms, 1,800 k-points, spin-polarised): 12 min on 4 vCPUs (Intel Xeon).", "r²SCAN+rVV10 single point with electric field gradients on a coarser k-mesh as a check (9 atoms, 896 k-points, spin-polarised): 3.3 min on 4 vCPUs (Intel Xeon).", "r²SCAN+rVV10 single point (9 atoms, 396 k-points, spin-polarised): 48 s on 16 vCPUs (AMD EPYC).", "Together these used 72 vCPU-minutes."]}}